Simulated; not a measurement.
{"formula": "SrMg5Bi4", "space_group": "P-3m1", "property": "spin–orbit splittings at the band edges", "method": {"name": "r²SCAN with spin–orbit coupling", "program": "dft", "known_error": "In our tests on 11 semiconductors with no atom heavier than tellurium, r²SCAN's split-off energies were typically 5% under the measured ones (in Carrier and Wei, arXiv:cond-mat/0403409), while its gaps are usually too narrow, and its spin splittings have had only one test against measurement (Sakano et al., arXiv:1205.3005)."}, "notes": ["The bands, and so the gap, were made self-consistent with spin–orbit coupling, with no atom moved.", "The crystal has an inversion, which with time reversal keeps every level twofold, so no band's spins are split.", "The ground state's gap with the coupling is from another run, whose band edges were sought in another way.", "Coordinates of k are in the reciprocal axes of the conventional cell.", "The remaining notes are on the crystal's structure and ground state.", "Without spin–orbit coupling, the gap in r²SCAN+rVV10 of a compound of Pb, Bi or Po can be far wider than the real one, as it is in PbTe and Bi₂Te₃.", "With spin–orbit coupling a gap in r²SCAN+rVV10 is usually too narrow, so it needn't be nearer the real one than the gap without."], "caution": "Some of these results are doubtful; see the notes after them.", "values": {"r²SCAN_gap_without_the_coupling_eV": 0.59, "r²SCAN_gap_with_the_coupling_eV": 0.07, "valence_top_at": "Γ", "conduction_bottom_at": "near k = (0, 0.46, 0.23)", "valence_spin_splitting_meV": 0, "valence_spin_splitting_coefficient_α_eV_Å": 0, "conduction_spin_splitting_meV": 0, "conduction_spin_splitting_coefficient_α_eV_Å": 0}, "structure": {"cell": {"a": 4.723, "c": 15.323}, "sites": [["Sr", "1a", 0, 0, 0], ["Mg", "1b", 0, 0, 0.5], ["Mg", "2d", "1/3", "2/3", 0.1981], ["Mg", "2d", "1/3", "2/3", 0.6747], ["Bi", "2d", "1/3", "2/3", 0.3935], ["Bi", "2d", "1/3", "2/3", 0.8673]], "relaxed_in": "r²SCAN+rVV10", "starting_structure": "a calculated one, made by putting other elements into a structure from the Materials Project or the Crystallography Open Database and relaxing it with the learned potential PET-OMat"}, "ground_state": {"method": "r²SCAN+rVV10", "program": "dft", "energy_above_hull_meV_per_atom": 4, "magnetic_order": "none"}, "notes_on_the_results": {"notes": ["In so narrow a gap the coupling may have inverted the bands, which this calculation doesn't check.", "Without the coupling, the valence edge at Γ has three levels within 168 meV. With it, the second pair of levels there lies 119 meV lower than the first, and the third 684 meV lower. The closest fit to one threefold level has a split-off energy of 611 meV. That doesn't count as a value, since without the coupling another level lies 544 meV lower, and the coupling here may be strong enough to mingle the two.", "Without the coupling, the conduction edge isn't a threefold level that lies clear of the other bands, so it gets no split-off energy."]}, "run_times": {"this_property": ["r²SCAN single point, 2 runs (10 atoms): 4 s (36 k-points) and 11 s (144 k-points) on 4 vCPUs (AMD EPYC).", "r²SCAN single point with band energies (10 atoms, 98 k-points, bands at 70 k-points): 11 s on 16 vCPUs (AMD EPYC).", "r²SCAN single point with band energies, 3 runs (10 atoms, 98 k-points): from 8 s (bands at 5 k-points) to 13 s (bands at 21 k-points) on 4 vCPUs (AMD EPYC), summing to 34 s.", "r²SCAN+SOC single point with band energies (10 atoms, 72 k-points, with a search for the band edges over many further k-points): 10 s on 16 vCPUs (AMD EPYC).", "Together these used 8.9 vCPU-minutes."]}}